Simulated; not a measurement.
{"formula": "LaIr2Ga2", "space_group": "I4/mmm", "property": "surface energy and work function", "of": {"face": "(0 0 1)", "terminations": ["Ga, with 2 Ir at 1.22 Å beneath it as cut", "La, with Ga at 1.32 Å beneath it as cut"]}, "method": {"name": "r²SCAN on a slab", "program": "dft", "known_error": "In our r²SCAN tests, work functions were 0.2 eV too low on average and up to 0.7 (37 faces of 16 crystals), and five elements' mean surface energies within 21% of measurement; compounds' are untested."}, "notes": ["The surface stress is rough: in our test on one face of a metal, it went from 0.8 to 1.9 N/m with the mesh and the thickness.", "The cut breaks 21.6 La–Ga (3.32 Å), 21.6 La–Ir (3.33 Å) and 5.4 Ga–Ga (2.63 Å) bonds per nm², for the two new faces together.", "The slab's two sides differ, so its energy and stress are their means, and any pair of numbers is in the order of the terminations.", "The slab is bare and stoichiometric. A learned potential (PET-OMat) chose its cut and starting positions, from which r²SCAN relaxed it, with its middle held. A reconstruction may have been missed, and no other thickness was tried.", "The values leave out spin–orbit coupling."], "structure": {"cell": {"a": 4.305, "c": 10.161}, "sites": [["La", "2a", 0, 0, 0], ["Ir", "4d", 0, 0.5, 0.25], ["Ga", "4e", 0, 0, 0.3704]], "relaxed_in": "r²SCAN", "starting_structure": "a calculated one from the Alexandria database", "slab": {"atoms": 15, "thickness_A": 15.2, "surface_cell": {"a": 4.3, "b": 4.3, "gamma": 90.0}}}, "values": {"mean_surface_energy_J_per_m2": 1.34, "work_function_eV": [4.64, 2.12], "mean_tensile_surface_stress_averaged_over_directions_N_per_m": 0.5, "outer_atoms_move_out_from_slab_middle_A": [{"Ga": -0.1}, {"La": -0.35}]}, "ground_state": {"method": "r²SCAN", "program": "dft", "energy_above_hull_meV_per_atom": 0, "magnetic_order": "none"}, "notes_on_the_results": {"notes": ["Another cut of this face gives 1.26 J/m²."]}, "run_times": {"this_property": ["The learned potential PET-OMat, first guess at the structure, which DFT may not use (5 atoms): 16 s on 4 vCPUs (Intel Xeon).", "The learned potential PET-OMat, screening and relaxations of candidate slabs, 3 runs (at most 112 atoms): from 33 s (1 face) to 3.1 min (12 faces) on 16 vCPUs, summing to 4.3 min.", "r²SCAN relaxation in a fixed cell, 5 runs (cell with vacuum): from 21 s (20 atoms, 81 k-points, 6 steps) to 66 s (30 atoms, 45 k-points, 6 steps) on 16 vCPUs, summing to 3.4 min.", "r²SCAN single point, 4 runs: from 34 s (5 atoms, 13×13×13 k-mesh) to 2.7 min (5 atoms, 2,275 k-points) on 4 vCPUs (Intel Xeon), summing to 7.2 min.", "r²SCAN single point, 6 runs: from 24 s (10 atoms, 1,053 k-points) to 99 s (10 atoms, 1,190 k-points) on 16 vCPUs, summing to 6.0 min.", "Together these used 4.1 vCPU-hours.", "These runs were for 5 cuts of its faces together."]}}